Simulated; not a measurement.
{"series": "Capture at the levels of Ga_Al–Ge_Al in α-Al₂O₃", "what_changes": "the charge", "about": "These values are gathered from the members' own records, and the series may have further members that aren't given here. A pair of members is compared in the methods that have both. The methods disagree on it if two put it in opposite orders, each by more than any stated margin, and it's otherwise too close to tell if one is within that margin. Signs are counted likewise. A percentage is null where the mean size is within the margin. Agreement between methods doesn't show that they're right.", "quantities": [{"quantity": "the level above the valence band, in eV", "methods_and_checks": ["DFT, in supercells of 120 to 224 sites, with the screened hybrid HSE06, r²SCAN with 1/ε∞ of exact exchange (DD-r²SCAN), the middle-range hybrid HISS and plain r²SCAN. Each has its own band edges and its own curves, along the line between the two charges' minima. A small v is a vacancy. HSE06's levels passed their lab check, missing 55 measured ones, mostly in Si, Ge and GaN, by 0.13 eV on average (10% of the gap), while HISS's and r²SCAN's failed it. HSE06's differences within a host missed by 0.14 eV, nearly their own mean size, its only three in oxides were about 0.4 eV too shallow, and no gate oxide or silicon nitride was checked."], "members": [{"member": "(+1/0)", "note": "0 is never the stable charge.", "HSE06": 5.99, "DD-r²SCAN": 7.25, "HISS": 6.83, "r²SCAN": 5.13}, {"member": "(0/-1)", "note": "0 is never the stable charge.", "HSE06": 5.28, "DD-r²SCAN": 6.44, "HISS": 5.93, "r²SCAN": 4.54}, {"member": "(-1/-2)", "note": "-2 is never the stable charge.", "HSE06": 7.74, "DD-r²SCAN": 8.68, "HISS": 8.36, "r²SCAN": 6.91}], "agreement": {"margin": 0.03, "all methods": {"on_each_member's_sign": {"agree": 3, "disagree": 0}, "on_each_pair's_order": {"agree": 3, "disagree": 0}}, "DD-r²SCAN against HSE06": {"on_each_member's_sign": {"agree": 3, "disagree": 0}, "on_each_pair's_order": {"agree": 3, "disagree": 0}, "mean_difference": 1.12, "mean_absolute_difference_as_percent_of_the_mean_size": 17.7, "mean_absolute_difference_in_changes_between_members_as_percent_of_their_mean_size": 13.0}, "HISS against HSE06": {"on_each_member's_sign": {"agree": 3, "disagree": 0}, "on_each_pair's_order": {"agree": 3, "disagree": 0}, "mean_difference": 0.703, "mean_absolute_difference_as_percent_of_the_mean_size": 11.1, "mean_absolute_difference_in_changes_between_members_as_percent_of_their_mean_size": 8.9}, "r²SCAN against HSE06": {"on_each_member's_sign": {"agree": 3, "disagree": 0}, "on_each_pair's_order": {"agree": 3, "disagree": 0}, "mean_difference": -0.81, "mean_absolute_difference_as_percent_of_the_mean_size": 12.8, "mean_absolute_difference_in_changes_between_members_as_percent_of_their_mean_size": 4.9}}}, {"quantity": "the mean of the two charges' relaxation energies, in eV", "methods_and_checks": ["DFT, in supercells of 120 to 224 sites, with the screened hybrid HSE06, r²SCAN with 1/ε∞ of exact exchange (DD-r²SCAN), the middle-range hybrid HISS and plain r²SCAN. Each has its own band edges and its own curves, along the line between the two charges' minima. A small v is a vacancy. These missed their lab check: 20 in HSE06, mostly in GaN, were too large by 0.17 eV on average (53% of their mean), as an offset and not a factor, though changes within a host were good to 28%."], "members": [{"member": "(+1/0)", "note": "0 is never the stable charge. HSE06's and r²SCAN's rest on an extended curve.", "HSE06": 2.04, "DD-r²SCAN": 2.24, "HISS": 2.25, "r²SCAN": 1.97}, {"member": "(0/-1)", "note": "0 is never the stable charge.", "HSE06": 1.72, "DD-r²SCAN": 1.86, "HISS": 1.88, "r²SCAN": 1.65}, {"member": "(-1/-2)", "note": "-2 is never the stable charge. HSE06's, HISS's and r²SCAN's rest on an extended curve.", "HSE06": 1.85, "DD-r²SCAN": 1.98, "HISS": 1.98, "r²SCAN": 1.81}], "agreement": {"margin": 0.03, "all methods": {"on_each_member's_sign": {"agree": 3, "disagree": 0}, "on_each_pair's_order": {"agree": 3, "disagree": 0}}, "DD-r²SCAN against HSE06": {"on_each_member's_sign": {"agree": 3, "disagree": 0}, "on_each_pair's_order": {"agree": 3, "disagree": 0}, "mean_difference": 0.157, "mean_absolute_difference_as_percent_of_the_mean_size": 8.4, "mean_absolute_difference_in_changes_between_members_as_percent_of_their_mean_size": 21.9}, "HISS against HSE06": {"on_each_member's_sign": {"agree": 3, "disagree": 0}, "on_each_pair's_order": {"agree": 3, "disagree": 0}, "mean_difference": 0.167, "mean_absolute_difference_as_percent_of_the_mean_size": 8.9, "mean_absolute_difference_in_changes_between_members_as_percent_of_their_mean_size": 25.0}, "r²SCAN against HSE06": {"on_each_member's_sign": {"agree": 3, "disagree": 0}, "on_each_pair's_order": {"agree": 3, "disagree": 0}, "mean_difference": -0.06, "mean_absolute_difference_as_percent_of_the_mean_size": 3.2, "mean_absolute_difference_in_changes_between_members_as_percent_of_their_mean_size": 9.4}}}, {"quantity": "the classical barrier to capturing an electron, in eV, where the level is in the gap and the curves give one under 2.5", "methods_and_checks": ["DFT, in supercells of 120 to 224 sites, with the screened hybrid HSE06, r²SCAN with 1/ε∞ of exact exchange (DD-r²SCAN), the middle-range hybrid HISS and plain r²SCAN. Each has its own band edges and its own curves, along the line between the two charges' minima. A small v is a vacancy. These missed their lab check: half of 16 in HSE06 were 0.12 to 2.3 eV where the measured activation energy is under 0.09, so a high one doesn't show that the real capture is slow."], "members": [{"member": "(+1/0)", "note": "0 is never the stable charge. HSE06's, DD-r²SCAN's, HISS's and r²SCAN's rest on an extended curve.", "HSE06": 0.0, "DD-r²SCAN": 0.07, "HISS": 0.02, "r²SCAN": 0.0}, {"member": "(0/-1)", "note": "0 is never the stable charge. DD-r²SCAN's rests on an extended curve."}, {"member": "(-1/-2)", "note": "-2 is never the stable charge.", "DD-r²SCAN": 0.05}]}, {"quantity": "the classical barrier to capturing a hole, in eV, where the level is in the gap and the curves give one under 2.5", "methods_and_checks": ["DFT, in supercells of 120 to 224 sites, with the screened hybrid HSE06, r²SCAN with 1/ε∞ of exact exchange (DD-r²SCAN), the middle-range hybrid HISS and plain r²SCAN. Each has its own band edges and its own curves, along the line between the two charges' minima. A small v is a vacancy. These missed their lab check: half of 16 in HSE06 were 0.12 to 2.3 eV where the measured activation energy is under 0.09, so a high one doesn't show that the real capture is slow."], "members": [{"member": "(+1/0)", "note": "0 is never the stable charge. HSE06's is over 2.5."}, {"member": "(0/-1)", "note": "0 is never the stable charge. HSE06's is over 2.5."}, {"member": "(-1/-2)", "note": "-2 is never the stable charge. HSE06's is over 2.5."}]}]}